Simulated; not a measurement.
{"formula": "RbKBr2", "space_group": "P4/mmm", "property": "relaxed structure and formation energy", "method": {"name": "r²SCAN+rVV10", "program": "dft"}, "notes": ["A learned potential took the relaxation's first steps, and DFT finished it. No distortion of lower symmetry was looked for, except any that an order of spins or orbitals brings, so the crystal may be unstable against one.", "The hull is built from a list of measured and predicted phases of these elements, in the same method. Most of those were relaxed by a learned potential and then loosely by DFT, which in a few left the potential's cell as it was.", "A label such as Br1 counts that element's sites, in the structure's order.", "The formation energy is relative to bcc Rb, bcc K and solid Br₂.", "The gap of a halide in r²SCAN+rVV10 is typically 25 to 35% too narrow, by our tests."], "caution": "Some of these results are doubtful; see the notes after them.", "values": {"formation_energy_eV_per_atom": -1.972, "energy_above_hull_meV_per_atom": 11, "cohesive_energy_eV_per_atom": 3.15, "band_gap_eV": 4.91, "gap_is_direct": true, "least_direct_gap_eV": 4.91, "density_g_per_cm3": 3.13, "volume_Å3_per_atom": 37.74, "magnetic_order": "none", "dimensions_of_bonding": 3, "is_polar": false, "nearest_neighbours_Å": {"K–Br": 3.35, "Rb–Br": 3.35}, "neighbours": {"Rb": "6 Br at 3.35 Å [RbBr₆ octahedron]", "K": "6 Br at 3.35 Å [KBr₆ octahedron]", "Br1": "2 Rb at 3.35 Å and 4 K at 3.35 Å", "Br2": "2 K at 3.35 Å and 4 Rb at 3.35 Å"}, "lowest_mixture_of_other_formulas": [{"formula": "KBr", "space_group": "Fm-3m", "share_of_atoms": 0.5, "formation_energy_eV_per_atom": -1.979, "structure_is_from": "the Materials Project"}, {"formula": "RbBr", "space_group": "Pm-3m", "share_of_atoms": 0.5, "formation_energy_eV_per_atom": -1.985, "structure_is_from": "the Materials Project"}], "energy_above_that_mixture_meV_per_atom": 11}, "structure": {"cell": {"a": 4.744, "c": 6.708}, "sites": [["Rb", "1a", 0, 0, 0], ["K", "1d", 0.5, 0.5, 0.5], ["Br", "1b", 0, 0, 0.5], ["Br", "1c", 0.5, 0.5, 0]], "relaxed_in": "r²SCAN+rVV10", "before_relaxation": {"source": "a calculated one from the Open Quantum Materials Database", "space_group": "P4/mmm", "cell": {"a": 4.844, "c": 6.845}, "sites": [["Rb", "1a", 0, 0, 0], ["K", "1d", 0.5, 0.5, 0.5], ["Br", "1b", 0, 0, 0.5], ["Br", "1c", 0.5, 0.5, 0]]}}, "notes_on_the_results": {"notes": ["Another structure of this formula, one from Alexandria in space group R-3m, lies 6 meV per atom below the crystal. That structure has a formation energy of −1.978 eV per atom and 38.1 Å³ per atom, and is listed with 4 atoms in its primitive cell. On its own mesh of k-points, that structure's gap is 4.9 eV in r²SCAN+rVV10.", "The RbBr in the mixture lies 3 meV per atom below its usual form, which is in space group Fm-3m (COD 9009737).", "No moments survive from a start with parallel spins.", "The band gap is direct, at Γ."], "on_the_method": {"known_error": "On compounds with a large volume per atom in our tests, it missed measured formation enthalpies by 0.06 eV per atom and volumes by 1.7% on average. Its competing phases and elements may have used any of our builds. Put on one zero, their energies agreed within 0.13 meV per atom in nine of ten, but about one magnetic run in fifty ended in another state."}}, "run_times": {"relaxation_and_ground_state": ["The learned potential PET-MAD, first guess at the structure, which DFT may not use (4 atoms): 10 s on 4 vCPUs (AMD EPYC).", "r²SCAN+rVV10 single point (4 atoms, 64 k-points, spin-polarised): 7 s on 4 vCPUs (Intel Xeon).", "r²SCAN+rVV10 relaxation, 2 runs (4 atoms): 9 s (256 k-points, 2 steps) and 22 s (64 k-points, 5 steps) on 4 vCPUs (Intel Xeon).", "r²SCAN+rVV10 single point with band energies, 2 runs (4 atoms, 64 k-points): 5 s (bands at 3 k-points) and 9 s (bands at 61 k-points) on 4 vCPUs (Intel Xeon).", "Together these used 4.1 vCPU-minutes."]}}